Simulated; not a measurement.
{"formula": "BaRuSbO6", "space_group": "P312", "property": "electronic permittivity and Born charges", "method": {"name": "HSE06 perturbation theory, with the ions held, on the structure from r²SCAN, in its magnetic order and averaged over that order's domains", "program": "dft", "known_error": "In our tests of HSE06 on 15 magnetic insulators, beside four in which it gave no value or didn't finish, the electronic permittivity was typically 6% from the measured one, and no crystal's mean error was much over 10%, except in two compounds of Eu, whose values were 20 and 51% too high, but no tested crystal had a moment on a 4d or 5d metal."}, "notes": ["The indices and the reflectance, at normal incidence, hold well below the gap and above the vibrations, and the polarisability is by Clausius and Mossotti's relation. A single permittivity is a mean over directions, and the single index and the reflectance follow from the mean electronic permittivity. The principal indices are listed lowest first, and the birefringence is their spread.", "Tensors have x along a and y in the plane of a and b, and a Born tensor is that of the atom at its site's listed position, with a row for each direction of the field.", "The structure's stability wasn't tested in HSE06.", "The values leave out spin–orbit coupling.", "The remaining notes are on the crystal's structure and ground state.", "The magnetic orders were compared without spin–orbit coupling, which is strong on Ru, and can change which is lowest.", "r²SCAN can choose the wrong magnetic order, or give one to a crystal that really has none."], "caution": "Some of these results are doubtful; see the notes after them.", "values": {"electronic_permittivity": 4.15, "refractive_index": 2.04, "principal_refractive_indices": [1.793, 2.15, 2.15], "birefringence": 0.357, "reflectance_below_the_gap": 0.117, "electronic_polarisability_Å3_per_formula_unit": 17.0, "electronic_permittivity_tensor": [[4.62, 0, 0], [0, 4.62, 0], [0, 0, 3.21]], "born_charges_e": [{"site": "Ba", "mean": 2.97, "tensor": [[2.52, 0, 0], [0, 2.52, 0], [0, 0, 3.86]]}, {"site": "Ru", "mean": 4.89, "tensor": [[5.73, 0, 0], [0, 5.73, 0], [0, 0, 3.2]]}, {"site": "Sb", "mean": 4.75, "tensor": [[6.27, 0, 0], [0, 6.27, 0], [0, 0, 1.71]]}, {"site": "O", "mean": -2.1, "tensor": [[-2.5, -0.92, 0.28], [-1.04, -2.34, 0.7], [0.1, 0.71, -1.46]]}]}, "structure": {"cell": {"a": 5.273, "c": 5.782}, "sites": [["Ba", "1a", 0, 0, 0], ["Ru", "1d", "1/3", "2/3", 0.5], ["Sb", "1f", "2/3", "1/3", 0.5], ["O", "6l", 0.0054, 0.3849, 0.6901]], "relaxed_in": "r²SCAN", "starting_structure": "a calculated one from the Alexandria database"}, "ground_state": {"method": "r²SCAN", "program": "dft", "energy_above_hull_meV_per_atom": 26, "magnetic_order": "antiferromagnetic"}, "notes_on_the_results": {"notes": ["Where the gap without exact exchange is narrow or closed, as it is here, HSE06's electronic permittivity can be far off.", "The remaining notes are on the crystal's structure and ground state.", "A non-collinear magnetic order, of which none was calculated, is likely to be lower.", "Without a U, the gap in r²SCAN of a compound with moments on an open d shell can be several times too narrow."]}, "run_times": {"this_property": ["HSE06 single point (18 atoms, 36 k-points, spin-polarised): 74 s on 16 vCPUs (Intel Xeon).", "HSE06 DFPT permittivity and Born charges with their ground state (18 atoms, 36 k-points, further k-points of its own for the field's response, spin-polarised): 11 min on 32 vCPUs (Intel Xeon).", "Together these used 6.3 vCPU-hours."]}}